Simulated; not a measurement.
{"formula": "Sr3Fe2O7", "space_group": "I4/mmm", "property": "phonon-limited electrical resistivity", "method": {"name": "Harmonic phonons and their coupling to each spin's electrons by linear response in PBEsol, without spin–orbit coupling, and then the Boltzmann equation with the spins held in the ground state's order, whose result our own script scales to the converged plasma energies", "program": "dft", "known_error": "It leaves out magnons and disorder of the spins, and in our tests it gave 0.24 to 0.79 times the measured resistivities of seven magnets that are ordered at 300 K, and Fe's current a polarisation of 21%, against 77% measured in a film (arXiv:2412.20531)."}, "notes": ["The mesh of phonons stands for a supercell 11 Å wide.", "The resistivity that is given without an axis is the inverse of the conductivity's mean over directions, any mean free path is a mean too, and each plasma energy a root mean square.", "Magnons and disorder of the spins are left out. They add to the resistivity and mix the two spins' currents, the more so the nearer the ordering temperature is, which isn't calculated here.", "A magnet's phonons are interpolated plainly, with no correction from the mesh for the Fermi surface, which can put λ a fifth or more off.", "These numbers are for spins that are held in order, which can itself make directions differ. If the real crystal orders only below 300 K, or not at all, then at 300 K its current isn't polarised, and any disordered moments may scatter more than the phonons do.", "It's in PBEsol since we don't run r²SCAN's linear response on magnets.", "The remaining notes are on the crystal's structure and ground state.", "Without a U, r²SCAN can turn an insulating oxide or halide with moments into a metal.", "r²SCAN can give a metal moments that are too large, or that the real one lacks, and can choose the wrong order."], "caution": "Some of these results are doubtful; see the notes after them.", "structure": {"cell": {"a": 3.824, "c": 20.13}, "sites": [["Sr", "2a", 0, 0, 0], ["Sr", "4e", 0, 0, 0.183], ["Fe", "4e", 0, 0, 0.4034], ["O", "2b", 0, 0, 0.5], ["O", "4e", 0, 0, 0.3076], ["O", "8g", 0, 0.5, 0.0952]], "relaxed_in": "r²SCAN", "starting_structure": "a calculated one from the Materials Project"}, "values": {"resistivity_300K_microohm_cm": 45, "resistivity_by_axis_300K_microohm_cm": {"a": 30, "c": 5300}, "current_weighted_mean_free_path_300K_nm": 5.7, "size_of_the_currents_spin_polarisation_percent": 0, "carriers_by_spin": {"each": {"plasma_energy_eV": 2.3, "states_at_fermi_level_per_eV_per_atom": 0.14, "electron_phonon_coupling_lambda": 0.32, "transport_electron_phonon_coupling": 0.61}}}, "measured": ["The measured Néel temperature is 115 K, by magnetometry and neutron diffraction, on a single crystal (Peets et al., arXiv:1302.1815, 2013)."], "ground_state": {"method": "r²SCAN", "program": "dft", "energy_above_hull_meV_per_atom": 0, "magnetic_order": "antiferromagnetic", "kind_of_order_is_decided_in_this_method": false}, "notes_on_the_results": {"notes": ["The values aren't for the structure given, but for the one to which it relaxes again in PBEsol, where its volume is 3.6% smaller. The moments within its atoms' spheres are 21% below the ground state's.", "The two spins conduct alike along every direction, so the current isn't polarised.", "Any mean free path isn't scaled to the converged plasma energies, and its convergence wasn't checked. With an eighth of the points on the mesh for the Fermi surface, the resistivity differs by up to 4%. For any spin that carries much of the current, the full mesh's density of states is within 3% of the converged one. The phonons' own mesh wasn't refined. The phonons were calculated directly at none of the wavevectors that would double the magnetic cell, so an instability there could be missed.", "The remaining notes are on the crystal's structure and ground state.", "The magnetic order is undecided, since the lowest states are too close to rank with confidence."]}, "run_times": {"this_property": ["PBEsol single point (24 atoms, 36 k-points, spin-polarised): 13 s on 4 vCPUs (AMD EPYC).", "PBEsol single point (24 atoms, 324 k-points, spin-polarised): 14 s on 16 vCPUs (AMD EPYC).", "PBEsol relaxation (24 atoms, 128 k-points, spin-polarised, 7 steps): 15 s on 16 vCPUs (AMD EPYC).", "PBEsol DFPT electron–phonon coupling with its ground state and Boltzmann resistivity (24 atoms, 243 k-points, 9-point q-mesh, 4,608-point fine k- and q-mesh, spin-polarised): 90 min on 60 vCPUs (Intel Xeon).", "Together these used 90 vCPU-hours."]}}